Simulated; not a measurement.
{"formula": "Al5O6(BO3)", "space_group": "Cmc2_1", "property": "effective masses", "method": {"name": "r²SCAN without spin–orbit coupling or phonons, as the bare bands' conductivity masses, averaged over each edge's carriers at 300 K", "program": "The DFT code and BoltzTraP2 26.3.1"}, "notes": ["A carrier's mass is the harmonic mean over directions.", "The distance to the next band is the least at one k-point, among the states within 0.1 eV of the edge.", "Values are capped at 50 mₑ. A heavier mass is only rough, and the interpolation's noise can make it far too light.", "Coordinates of k are in the reciprocal axes of the conventional cell.", "The remaining notes are on the crystal's structure and ground state.", "The gap in r²SCAN is typically 20 to 30% too narrow, by our tests."], "caution": "Some of these results are doubtful; see the notes after them.", "structure": {"cell": {"a": 5.678, "b": 14.996, "c": 7.698}, "sites": [["Al", "4a", 0, 0.0563, 0.0001], ["Al", "4a", 0, 0.2031, 0.3508], ["Al", "4a", 0, 0.2444, 0], ["Al", "8b", 0.248, 0.116, 0.6844], ["B", "4a", 0, 0.4846, 0.4623], ["O", "4a", 0, 0.0456, 0.6115], ["O", "4a", 0, 0.1478, 0.1472], ["O", "4a", 0, 0.1696, 0.8161], ["O", "4a", 0, 0.3088, 0.2489], ["O", "4a", 0, 0.4536, 0.0911], ["O", "8b", 0.2104, 0.4522, 0.398], ["O", "8b", 0.2428, 0.1903, 0.4842]], "relaxed_in": "r²SCAN", "starting_structure": "a calculated one from the Materials Project"}, "values": {"electron_mass_mₑ": 0.5, "electron_masses_by_direction_mₑ": {"along c": 0.48, "along b": 0.5, "along a": 0.52}, "electron_density_of_states_mass_mₑ": 0.5, "effective_density_of_conduction_states_at_300_K_per_cm3": 8.8e+18, "conduction_bottom_at": "Γ", "distance_to_the_next_conduction_band_eV": 1.84, "hole_mass_mₑ": 11, "hole_masses_by_direction_mₑ": {"along c": 4.5, "along a": 19, "along b": "over 50"}, "hole_density_of_states_mass_mₑ": 12, "effective_density_of_valence_states_at_300_K_per_cm3": 1e+21, "valence_top_at": "near k = (0.54, 0, 0)", "distance_to_the_next_valence_band_eV": 0.04}, "ground_state": {"method": "r²SCAN", "program": "dft", "energy_above_hull_meV_per_atom": 0, "magnetic_order": "none"}, "notes_on_the_results": {"notes": ["Holes, whose edge lies at a point near k = (0.54, 0, 0): 4.53 mₑ along c, 19.3 along a and 130 along b, with a harmonic mean of 10.7. Their density-of-states mass, with all bands and valleys, is 11.9 mₑ. At the edge's own wavevector, the next band lies 0.20 eV lower. Among the states within 0.1 eV of the edge, that vertical distance falls to about 0.04 eV."], "on_the_method": {"known_error": "We have no test on bands as narrow as its holes', whose masses depend strongly on the functional, and whose real carriers often hop as small polarons, while in our tests the electrons' masses of 12 semiconductors were 8% off HSE06's."}}, "run_times": {"this_property": ["r²SCAN single point with band energies, 5 runs (30 atoms, 36 k-points): from 21 s (bands at 37 k-points) to 1.8 min (bands at 320 k-points) on 16 vCPUs (AMD EPYC), summing to 6.2 min.", "r²SCAN single point with band energies, 2 runs (30 atoms, 36 k-points): 10 s (bands at 1 k-point) and 12 s (bands at 4 k-points) on 4 vCPUs (AMD EPYC).", "BoltzTraP2, band interpolation and Boltzmann transport (30 atoms, 7 bands, 396 irreducible k-points): 12 s on 4 vCPUs (Intel Xeon).", "Together these used 1.7 vCPU-hours."]}}